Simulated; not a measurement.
{"formula": "Tl3La2PuTe6", "space_group": "C2/m", "property": "magnetic ordering temperature, exchange couplings and magnons", "method": {"name": "r²SCAN+rVV10 fit to collinear orders' energies, with a classical Monte Carlo", "program": "The DFT code and UppASD 6.0.2", "known_error": "Our tests had too few crystals with such spins to give its error."}, "notes": ["The couplings are from the energies of collinear orders, with the relaxed crystal held. 10 runs were made, in cells of up to 24 atoms. The k-meshes have 24 to 30 points.", "The Curie–Weiss temperature is much rougher than an ordering temperature, and can have the wrong sign where couplings compete.", "With the same couplings, quantum spins S would have mean-field and Curie–Weiss temperatures (S + 1)/S times as large as these classical ones.", "The remaining notes are on the crystal's structure and ground state.", "A partly filled 5f shell has several states in r²SCAN, and a calculation can end in one that is up to 0.1 eV per atom above the lowest, with another gap and another ranking of the magnetic orders.", "With moments on an open 5f shell, the gap in r²SCAN+rVV10 was typically one to two thirds of HSE06's in our tests, both without spin–orbit coupling, which may narrow them.", "r²SCAN+rVV10 can choose the wrong magnetic order, or give one to a crystal that really has none."], "caution": "Some of these results are doubtful; see the notes after them.", "values": {"neel_temperature_K": null}, "structure": {"cell": {"a": 7.946, "b": 13.83, "c": 8.455, "beta": 108.41}, "sites": [["Tl", "2a", 0, 0, 0], ["Tl", "4g", 0, 0.332, 0], ["La", "4h", 0, 0.1663, 0.5], ["Pu", "2d", 0, 0.5, 0.5], ["Te", "4i", 0.2485, 0, 0.725], ["Te", "8j", 0.2373, 0.3363, 0.7224]], "relaxed_in": "r²SCAN+rVV10", "starting_structure": "a calculated one from the Alexandria database"}, "ground_state": {"method": "r²SCAN+rVV10", "program": "dft", "energy_above_hull_meV_per_atom": 0, "magnetic_order": "antiferromagnetic"}, "notes_on_the_results": {"notes": ["The fit is too poor for any of the figures below to be given as a value. Such a misfit comes from couplings of more than two spins, from orbitals that are filled differently in different orders, or from longer couplings than could be fitted.", "They are fitted to E = −Σ J e·e over pairs of unit vectors, so a positive J favours parallel spins. There are 3 couplings, out to 8.5 Å, which take in those of longer bonds. Of the couplings, 2 are too small to tell from none, and taken as none. The fit misses the energies by 0.67 meV per spin, where those energies span 2.6 meV per spin. The spins are Pu 5.0 μB, by the orders' net moments. Spin–orbit coupling is left out, and the functional describes the f moments of Pu badly, so what follows may be far from the truth.", "The chief couplings in meV, each with the first atom's number of such neighbours and how their spins lie: Pu–Pu −0.82 (2 at 8.46 Å, opposed).", "All of one atom's couplings add up to: Pu +1.64 meV. In such a sum each counts as positive where it favours this order. In the model, parallel spins lie 1.6 meV per spin above this order, with the structure held.", "In the model this order is stable against every small turn, so no spiral, canting or other order lies lower.", "In a classical Monte Carlo (UppASD) it orders at 0.21 K, against 6.3 K in mean field. Its couplings of over a twentieth of the strongest join the spins only into chains. The Monte Carlo's figure then rests on what little holds the order together, and on the shape of the sample that was simulated, so it isn't given as a value. Whether and where the real crystal orders would also depend on quantum fluctuations and on the anisotropy, which is left out. The Curie–Weiss temperature is −6.3 K for these classical spins.", "Magnons, by UppASD's linear spin-wave theory without anisotropy: their band is 0.66 meV wide, and long waves travel at 0.84 km/s in the fastest direction. The long waves' speed in the slowest direction couldn't be settled. But the long waves depend too much on distant couplings for that to be given as a value.", "The remaining notes are on the crystal's structure and ground state.", "The ground state's moments on plutonium are the spins alone, without the orbital moments that spin–orbit coupling brings. The real moments on plutonium, and their order, may be quite different, or they may vanish.", "The ground state's band edges weren't searched for again with spin–orbit coupling, so its gap with that may be too wide."]}, "run_times": {"this_property": ["r²SCAN+rVV10 single point, 10 runs (24 atoms, spin-polarised): from 2.7 min to 17 min (both of those: 24 k-points) on 16 vCPUs (Intel Xeon), summing to 71 min.", "UppASD, classical Heisenberg Monte Carlo temperature scan with the model's ground state and spin waves (2 spins and 2 couplings per cell, supercells of some thousands of spins): 33 s on 16 vCPUs (AMD EPYC).", "Together these used 19 vCPU-hours."]}}